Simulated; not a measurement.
{"fragment": "BH2", "formula": "BH2", "covered_by": "O*, 15 in the cell, or 13.5 a nm²", "face": "Mo(321)", "about": "Part of a network of reactions for the thermal atomic layer deposition of Mo on itself. The slab was cut from the crystal at rev-vdW-DF2's lattice (a = 3.149 Å), and is 8.2 Å thick, with its lowest 45% of atoms held. It has narrow (110) terraces, between close-packed steps. In rev-vdW-DF2's tests of this slab with Cl, CO and an adatom, a finer k-mesh than the energies' moved an energy of adsorption by up to 0.02 eV (0.9%), a wider cell (where the site was the same) by 0.010 eV (0.5%), and more held layers by 0.007 eV (0.4%), where the percentages are of those energies' mean size.", "method": "Plane-wave PAW DFT in our DFT code. rev-vdW-DF2 made the structures and vibrations, from starts that learned potentials proposed, and r²SCAN+rVV10, optB88-vdW and RPBE are single points on those structures. optB88-vdW is close kin to rev-vdW-DF2, so their agreement shows little. RPBE has no dispersion, so it binds large fragments too weakly, to the slab and to each other. A star marks what is adsorbed. Energies are electronic, with no zero-point energy unless they say so. PET-MAD ran with D3 dispersion. The slab is Mo66, with its lowest 30 atoms held, in a cell of 1.11 nm² by 25 Å, with a dipole correction. Its k-mesh is 2×2 shifted for structures and 3×3 for energies, which are extrapolated from a Gaussian smearing of 0.2 eV. Each energy had a search for lower electronic states. rev-vdW-DF2's also tested for a magnet, and the other methods have spin only where it found one. In a bond or a structure the slab's atoms are marked (s) and the layer's (l), and z is from the slab's highest atom under the layer alone. Atoms count as bonded within 1.22 times the sum of their covalent radii plus 0.1 Å, and hollows of different stacking aren't told apart. Wavenumbers are with the slab held still, so by the reduced mass the stretch of a bond to one of its atoms is too low, by up to about half where that atom is much the lighter. The layer is held still too, so the stretch of a heavy atom's bond to one of its light atoms can be several times too low. The layer's copies are spectators, and whatever the equation names is added to them. Every structure has that same count, which stay whole on the slab but are arranged anew, and its energy is taken against the layer alone, as its own search arranged it, which needn't be the lowest way. What is added can squeeze the spectators into the rest of a small cell, which can cost more than on a wide face at this coverage. Only a metal atom that is added, bare or in a complex, may bond to spectators, and not if one of its ligands is their like. Any other bond to one counts as another species, and so as another step. Whether such a layer would form, or last at a process's temperature, isn't tested here.", "the_layer_alone_in_rev-vdW-DF2": {"copies_by_their_bonds": {"O to 3 Mo": 7, "O to 4 Mo": 5, "O to 2 Mo": 3}}, "known_errors": ["Against 9 binding energies of H, O and small molecules on Ru, Rh and Ir, derived from measurements, the mean absolute error was 0.33 eV (29% of the mean size) in rev-vdW-DF2, 0.49 (43%) in r²SCAN+rVV10, 0.33 (29%) in optB88-vdW and 0.29 (25%) in RPBE. In rev-vdW-DF2, all of them were too strong. RPBE's error is mostly that of NH₃ and two alkanes, which it binds too weakly or not at all. In rev-vdW-DF2, 7 differences between them of over 0.2 eV (0.61 on average) were 25% off, and 100% had the right sign. So rev-vdW-DF2 missed our pass mark (0.2 eV and 25%, with differences under 50% off and 85% right in sign). Trends between faces are barely tested. No measured case had a halogen, a precursor or a large ligand, or was on Mo or a compound.", "That check is of clean faces. Among spectators only two values were checked, water's binding among O on Ru and CO's barrier to burning among O on Rh (with 0.44 of a layer, against the measured 0.5), and the mean absolute error was 0.18 eV (20% of the mean size) in rev-vdW-DF2, 0.33 (37%) in r²SCAN+rVV10, 0.18 (21%) in optB88-vdW and 0.27 (30%) in RPBE. These are too few for a pass.", "A lower arrangement may exist. A fragment that is no step's reactant has seldom had such a start.", "Of 161 random states and tops on covered faces, a search twice as long from another seed found one lower by over 0.1 eV for 29 (18%), by 1.12 eV at most, and only a higher one for 25. It found one for 1 of the 2 that had none.", "In 14 random cases with no spin in the narrower cells, VASP's r²SCAN+rVV10 gave the saddles' heights over their two ends within 0.008 eV of this program's on average (1.0% of their mean size), and 0.04 eV at worst."], "search": "The learned potential PET-MAD relaxed 68 starts, and then 32 changes to the lowest. Some were set aside, as it bonded to a spectator (30 starts). Another learned potential relaxed the lowest again. DFT relaxed 3 of the proposed structures.", "reaction": "BH3(g) → BH2* + 0.5 H2(g)", "in_rev-vdW-DF2": {"bonded": "B to 2 Mo; H to 1 Mo", "bonded_on_the_clean_face": "B to 4 Mo; H to 1 Mo (×2)", "bonds_to_the_slab_Å": {"B1–Mo(s)": [2.13, 2.32], "H2–Mo(s)": [1.95]}, "own_bonds_Å": {"B1–H2": 1.28, "B1–H3": 1.19}, "bader_charge_e": -0.2, "bader_charges_e": {"B1": 0.81, "H2": -0.49, "H3": -0.52}, "work_function_eV": {"the_layer_alone": 6.08, "with_it": 5.96}, "wavenumbers_cm-1": "141 269 439 489 637 684 1269 1968 2630", "to_the_nearest_spectators_Å": ["B1–O(l) 2.83", "B1–O(l) 3.02", "B1–O(l) 3.08"], "structure_Å": "B1 0.00 0.00 1.66; H2 -1.05 0.73 1.78; H3 0.74 -0.01 2.59; Mo(s) -1.16 0.29 -0.11; Mo(s) 0.71 -1.48 0.02; O(l) 0.28 1.94 -0.39; O(l) 1.98 -2.23 1.16; O(l) 2.30 0.14 -0.39"}, "run_times": ["a search for a fragment's layers with the learned potential PET-MAD (92 atoms): 1,956 s on 16 vCPUs (AMD EPYC).", "anneals by molecular dynamics, and relaxations with a learned potential, and not DFT (81 atoms): 141 s on one shared H100.", "relaxations with a learned potential, and not DFT, 2 runs (81 to 84 atoms): 2 s each on one shared H100.", "rev-vdW-DF2 relaxation of a slab in our DFT code, 8 runs (81 to 84 atoms): 71 to 184 s each on 16 vCPUs (AMD EPYC, Intel Xeon).", "rev-vdW-DF2 single point on a slab in our DFT code, with a search for lower electronic states, 6 runs (81 to 84 atoms): 29 to 964 s each on 16 vCPUs (AMD EPYC, Intel Xeon).", "a search for a fragment's poses with the learned potential PET-MAD (69 atoms): 102 s on 16 vCPUs (AMD EPYC).", "a search for a fragment's poses among spectators with the learned potential PET-MAD (84 atoms): 358 s on 16 vCPUs (AMD EPYC).", "r²SCAN+rVV10 single point on a slab in our DFT code, with a search for lower electronic states, 3 runs (81 to 84 atoms): 178 to 239 s each on 16 vCPUs (AMD EPYC, Intel Xeon).", "optB88-vdW single point on a slab in our DFT code, with a search for lower electronic states, 3 runs (81 to 84 atoms): 56 to 100 s each on 16 vCPUs (AMD EPYC).", "RPBE single point on a slab in our DFT code, with a search for lower electronic states, 3 runs (81 to 84 atoms): 53 to 134 s each on 16 vCPUs (AMD EPYC, Intel Xeon).", "rev-vdW-DF2 force constants of an adsorbate by finite differences in our DFT code (84 atoms): 509 s on 16 vCPUs (Intel Xeon)."]}